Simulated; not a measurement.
{"formula": "Fr2AgInCl6", "space_group": "Fm-3m", "property": "refractive index and optical absorption", "method": {"name": "r²SCAN+rVV10 by independent particles, moved to HSE06's gap, without excitons, local fields, phonons or spin–orbit coupling", "program": "dft", "known_error": "In our tests on 54 crystals with direct gaps over 1.2 eV, it missed the refractive index measured below the gap by 3% on average, while Abbe numbers were about a quarter too high, and absorption near the edge was often only half the measured."}, "notes": ["The onsets share the error of HSE06's gap. In our tests on 80 compounds of Cu or Ag, HSE06 missed the measured gap by 0.35 eV on average, and was usually too narrow.", "The remaining notes are on the crystal's structure and ground state.", "Nearly all the compounds of Fr from which the hull is built are copies of like elements' compounds, so a missing competing phase is likelier than usual.", "r²SCAN+rVV10 puts Cu's and Ag's filled d levels too high, so such a compound's gap is typically 1 to 2 eV too narrow, and can close."], "caution": "Some of these results are doubtful; see the notes after them.", "structure": {"cell": {"a": 10.483}, "sites": [["Fr", "8c", 0.25, 0.25, 0.25], ["Ag", "4a", 0, 0, 0], ["In", "4b", 0.5, 0.5, 0.5], ["Cl", "24e", 0.2582, 0, 0]], "relaxed_in": "r²SCAN+rVV10", "starting_structure": "a guess, made by putting other elements into another crystal's structure, with its cell estimated from like compounds, by learned potentials and a fit to DFT's volumes"}, "values": {"refractive_index_at_long_wavelengths": 1.87, "electronic_permittivity": 3.49, "refractive_index_at_589_nm": 1.92, "abbe_number": null, "onset_of_direct_absorption_at_1_per_μm_eV": 3.14, "onset_above_band_gap_eV": 0.75, "onset_of_direct_absorption_at_10_per_μm_eV": 4.23, "direct_absorption_at_589_nm_per_μm": 0, "efficiency_of_an_ideal_solar_cell_0.5_μm_thick_by_direct_absorption_percent": 4.8}, "ground_state": {"method": "r²SCAN+rVV10", "program": "dft", "energy_above_hull_meV_per_atom": 0, "magnetic_order": "none"}, "notes_on_the_results": {"notes": ["Every transition is moved up by 0.84 eV, which makes the least direct gap 2.39 eV, as in HSE06. That is also its band gap.", "The transition across r²SCAN+rVV10's least direct gap, at Γ, is forbidden or nearly so: its Kane energy 2|p|²/m is under 0.01 eV. The first transition at that point whose mean Kane energy is 1 eV or more lies 1.32 eV higher.", "Direct absorption that is under 1 per μm, but can still matter in a thick piece, begins at the least direct gap of 2.39 eV.", "Up to 9 eV, the mean ε₂, smoothed by 0.1 eV, has peaks of 2.1 at 4.8 eV, 2.1 at 6.6 eV and 2.8 at 8.3 eV.", "The index rises by 0.0506 from 656 to 486 nm, for an Abbe number of 18.2, which doesn't count, since the crystal absorbs at or near those wavelengths.", "Sunlight (AM1.5G) offers 7.6 mA/cm² above the band gap of 2.39 eV, of which a film 500 nm thick on a mirror, with no reflection at its front, absorbs 2.5. With only the radiative loss of a perfect absorber with that gap, a film's efficiency would be 4.8%."]}, "run_times": {"this_property": ["HSE06 single point with band energies (10 atoms, 3×3×3 k-mesh, bands at 2 k-points): 9 s on 16 vCPUs (Intel Xeon).", "r²SCAN+rVV10 single point with independent-particle optics, 2 runs (10 atoms, 4×4×4 k-mesh): 46 s (1 k-point for the optics, 19 empty bands) and 96 s (52 empty bands, k·p interpolation between the k-points) on 4 vCPUs (Intel Xeon).", "Together these used 12 vCPU-minutes."]}}